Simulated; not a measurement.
{"formula": "BTe", "space_group": "R-3m", "property": "Seebeck coefficient against doping and temperature", "of": {"carriers": "holes"}, "method": {"name": "Boltzmann equation at a constant relaxation time, on HSE06's bands with spin–orbit coupling, as our own script fitted them to its levels and r²SCAN's", "program": "The DFT code and BoltzTraP2 26.3.1", "known_error": "In our only tests with gaps over 1 eV in r²SCAN, on three oxides and TiCoSb, whose gaps reach 2.2 eV, it fell short of all 14 measured coefficients, typically by a third."}, "notes": ["Each mass is that of one parabolic band with as many holes and the same conductivity or Seebeck coefficient.", "The values without an axis are for grains of all orientations side by side.", "While one sign of carrier conducts, the coefficient depends on how the relaxation time changes with energy, and not on its length. The second set of values has scattering in proportion to the density of states, which in doped crystals missed measurements by more, nearly always falling short, and sometimes had the wrong sign.", "The highest power factor is sought among the dopings of 10¹⁷ to 10²¹ per cm³ that give the coefficient the carriers' own sign, and leave the Fermi level within 0.5 eV of the gap.", "Doping only moves the Fermi level in the static crystal's bands, which is crude at 10²¹ per cm³. Phonon drag and polarons are left out, and whether the crystal can be so doped or so heated isn't calculated.", "The remaining notes are on the crystal's structure and ground state.", "The gap in r²SCAN+rVV10 is typically 20 to 30% too narrow, by our tests.", "With spin–orbit coupling a gap in r²SCAN+rVV10 is usually too narrow, so it needn't be nearer the real one than the gap without."], "structure": {"cell": {"a": 3.572, "c": 22.511}, "sites": [["B", "6c", 0, 0, 0.0372], ["Te", "6c", 0, 0, 0.2507]], "relaxed_in": "r²SCAN+rVV10", "starting_structure": "a guess, made by putting other elements into a known structure and scaling its cell"}, "values": {"net_doping_per_cm3": [1e+18, 1e+19, 1e+20, 1e+21], "seebeck_coefficient_microvolt_per_K": {"300 K": [480, 286, 109, 20], "600 K": [561, 363, 172, 40], "900 K": [606, 408, 214, 62]}, "seebeck_coefficient_with_scattering_by_density_of_states_microvolt_per_K": {"300 K": [406, 222, 78, 7], "600 K": [509, 313, 134, 15], "900 K": [560, 362, 173, 26]}, "seebeck_coefficient_by_axis_microvolt_per_K": {"a": {"300 K": [498, 302, 116, 19], "600 K": [570, 372, 177, 39], "900 K": [611, 412, 216, 61]}, "c": {"300 K": [443, 250, 85, 23], "600 K": [532, 336, 154, 44], "900 K": [588, 391, 203, 65]}}, "conductivity_over_relaxation_time_1e18_per_ohm_m_s": {"300 K": [0.064, 0.65, 7.0, 48], "600 K": [0.066, 0.66, 6.6, 47], "900 K": [0.063, 0.63, 6.1, 46]}, "conductivity_over_relaxation_time_by_axis_1e18_per_ohm_m_s": {"a": {"300 K": [0.065, 0.68, 8.2, 58], "600 K": [0.075, 0.76, 7.8, 57], "900 K": [0.074, 0.74, 7.3, 55]}, "c": {"300 K": [0.06, 0.59, 4.7, 29], "600 K": [0.048, 0.47, 4.1, 28], "900 K": [0.041, 0.4, 3.7, 27]}}, "undoped_seebeck_coefficient_microvolt_per_K": {"900 K": -59}, "undoped_seebeck_coefficient_with_scattering_by_density_of_states_microvolt_per_K": {"900 K": 619}, "undoped_seebeck_coefficient_by_axis_microvolt_per_K": {"a": {"900 K": -158}, "c": {"900 K": 499}}, "undoped_conductivity_over_relaxation_time_1e18_per_ohm_m_s": {"900 K": 9.4e-05}, "undoped_conductivity_over_relaxation_time_by_axis_1e18_per_ohm_m_s": {"a": {"900 K": 0.00012}, "c": {"900 K": 4.2e-05}}, "undoped_carriers_of_each_sign_per_cm3": {"900 K": 760000000000000.0}, "fermi_level_below_the_valence_band_top_eV": {"300 K": [-0.06, 0.0, 0.1, 0.42], "600 K": [-0.2, -0.07, 0.07, 0.41], "900 K": [-0.35, -0.17, 0.03, 0.4]}, "conductivity_mass_in_electron_masses": {"300 K": [0.44, 0.43, 0.4, 0.59], "600 K": [0.43, 0.43, 0.43, 0.6], "900 K": [0.45, 0.45, 0.46, 0.61]}, "seebeck_mass_in_electron_masses": {"300 K": [0.9, 0.91, 0.86, 0.65], "600 K": [0.85, 0.84, 0.81, 0.67], "900 K": [0.8, 0.79, 0.78, 0.7]}, "highest_power_factor_over_relaxation_time_1e10_W_per_m_K2_s": {"300 K": 8.8, "600 K": 20, "900 K": 30}, "doping_at_that_power_factor_per_cm3": {"300 K": 6e+19, "600 K": 1e+20, "900 K": 2e+20}, "seebeck_coefficient_at_that_power_factor_microvolt_per_K": {"300 K": 141, "600 K": 160, "900 K": 162}, "gap_of_these_bands_eV": 1.91}, "ground_state": {"method": "r²SCAN+rVV10", "program": "dft", "energy_above_hull_meV_per_atom": 130, "magnetic_order": "none"}, "notes_on_the_results": {"notes": ["The bands are r²SCAN's, corrected by a fit to HSE06's own levels at 58 k-points. Near the edges the fit misses a point that is left out of it by about 7 meV, on average.", "The bands have a gap of 1.91 eV, against a gap of 1.44 eV in r²SCAN with spin–orbit coupling.", "Within 0.3 eV of their top, the valence bands have maxima at the zone-boundary point k = (0, 0, 1.5) (one valley) and at the zone-boundary point k = (0, 0, 1.5) (one valley, 0.03 eV lower). Here k is in the reciprocal axes of the conventional cell. Valleys with a barrier of under 15 meV between them count as one. Where two bands cross, the interpolation can make the crossing look like a valley.", "The sums count the calculated bands' states within 1.2 eV of the band edges, with BoltzTraP2's limit on the Fermi function's argument (fd._FD_XMAX) set to 60. For the second set, our script finds the mean squared velocity at each energy in bins of 0.005 meV, on up to eight randomly shifted k-meshes.", "BoltzTraP2 interpolated the bands from 543 k-points that symmetry leaves distinct, and misses further points near the edges by about 1 meV. As a check, the sums were repeated with those further points in the interpolation, with other random shifts. That changes the given tables of Seebeck coefficients and conductivities by 3% or less, with a coefficient's size taken as at least 86 μV/K and at most 500.", "The undoped values hang on the gap, and the coefficient above all on the assumption that electrons and holes have the same relaxation time. At 900 K the two sets disagree even in its sign, so the bands alone don't settle it. At 900 K they hold only for a perfect crystal, since a real one's defects can outnumber so few carriers. At 300 and 600 K so few carriers cross the gap that they aren't given."]}, "run_times": {"this_property": ["r²SCAN single point, 2 runs (4 atoms): 6 s (121 k-points) and 7 s (512 k-points) on 4 vCPUs (AMD EPYC).", "r²SCAN single point with band energies, 2 runs (4 atoms, 121 k-points): 6 s (bands at 26 k-points) and 7 s (bands at 94 k-points) on 4 vCPUs (AMD EPYC).", "r²SCAN+SOC single point with band energies, 6 runs (4 atoms, 121 k-points): from 7 s (bands at 4 k-points) to 15 s (bands at 60 k-points) on 4 vCPUs (Intel Xeon), summing to 62 s.", "r²SCAN+SOC single point with band energies, 2 runs (4 atoms, 121 k-points): 6 s (bands at 195 k-points) and 14 s (bands at 254 k-points) on 16 vCPUs.", "Gaussian-process model of a hybrid's correction to the bands, 3 runs: 1 to 2 s each on 4 vCPUs (Intel Xeon), summing to 5 s.", "HSE06+SOC single point with band energies, 2 runs (4 atoms, 64 k-points, light settings): 21 s (bands at 28 k-points) and 33 s (bands at 20 k-points) on 16 vCPUs.", "BoltzTraP2, band interpolation and Boltzmann transport, 2 runs (4 atoms, 5 bands): 34 s (543 irreducible k-points) and 45 s (583 irreducible k-points) on 4 vCPUs (AMD EPYC).", "BoltzTraP2, band interpolation and search for valleys (4 atoms, 5 bands, 543 irreducible k-points): 34 s on 4 vCPUs (Intel Xeon).", "Together these used 33 vCPU-minutes."]}}